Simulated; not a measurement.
{"property": "XPS core-level shifts at a defect", "host": "wurtzite GaN", "formula": "GaN", "space_group": "P6_3mc", "defect": "B on a site of Ga next to an interstitial Be", "symbol": "B_Ga–Be_i(+2)", "charge": 2, "series": ["Core-level shifts of Be in wurtzite GaN", "Core-level shifts of B in wurtzite GaN", "Core-level shifts of the host's atoms around a guest on a site of Ga next to an interstitial Be in wurtzite GaN"], "method": "Every value is calculated by DFT, and not measured, in the plane-wave PAW program VASP 6.6.1. The cell has 156 sites, on a lattice from r²SCAN in our DFT code, with one mean-value k-point, a cutoff of 410 eV, a finer grid for the density than usual and the PAW files B_GW, Be_GW, Ga_d_GW and N. The start is the lowest state of this charge in an earlier search of many sites, shapes and spins, in r²SCAN and HSE06. Its relaxation is in the meta-GGA r²SCAN, as a closed shell. That state's bonds, charges and core levels are used to choose at most three atoms, within 5.5 Å of the defect. On that structure, r²SCAN, the screened hybrid HSE06 and the GGA PBEsol give each one's binding energy as the difference of two total energies (ΔSCF), without and with a whole core hole. Its electron leaves the cell, the valence electrons relax, and the atoms and the other core electrons are held. The hole has no spin, and there is no spin–orbit coupling. Such an energy holds a constant of the PAW file, so only its shift is given, from a reference in the same supercell. Our own code aligns each cell with the perfect one by its far atoms' core levels, and takes out the potential of a charged defect's images, as Kumagai and Oba's point charges (Phys. Rev. B 89, 195205) in the crystal's calculated static permittivity. Bader charges are from critic2, with the smooth valence density summed in the whole density's basins, so they can differ from all-electron ones. The warm-ups start from neutral atoms' density, which in a charged cell draws a harmless warning from VASP's mixer (BRMIX).", "definitions": "A positive shift is to a higher binding energy. It's that between two peaks of one sample, with one Fermi level, in the limit of few defects. A defect that moves the Fermi level also moves all the peaks together, which isn't counted. A charged defect's own potential is counted, with no screening by free carriers or by a nearby defect of the other sign. The initial-state part is from the Kohn–Sham core level in the ground state, and the screening part is the rest, which is negative where the electrons screen the hole better than at the reference. The final state is the one that an SCF with a closed shell reached, and there are no satellites, widths or intensities. Few atoms lie beside a dilute defect, so a shift doesn't show that its peak could be seen. A small v is a vacancy.", "lab_check": "This method missed its lab check, whose mark was a mean miss of 25%. On 36 shifts of a host's atom with one or two known bonds changed, r²SCAN's mean miss was 0.63 eV, or 56% of the measured shifts' mean size (59% in HSE06 and 52% in PBEsol). Of the 34 that were measured at 0.3 eV or more, it gave 33 the right sign and 1 almost no shift, but it gave the smaller shift of Si–H in silicon the wrong sign. All are lines of O, C, Si, Ge or As, so no metal's line was checked, and none was measured at a lone defect in a bulk crystal. They are of the same bond at a surface, at an interface or in a film, where its strain, screening and charge differ. Our shift was too large in 13 of the 14 where our defect was charged (mostly O–H), and too small in 15 of the 22 where it was neutral. On 6 shifts between two forms of a guest, mostly in heavily doped or implanted samples, r²SCAN's mean miss was 2.55 eV (89%), with every sign right. Most of that miss is from two shifts in SiO₂ between forms of opposite charge, which it made about 2.5 times too large.", "known_error": "In our tests in r²SCAN, a cell about twice as large moved 35 shifts at 16 charged defects by a mean 0.02 eV (1.5% of their mean size) and at most 0.08, and 12 shifts at 6 neutral ones by a mean 0.04 eV (6%) and at most 0.15, at a deep defect in silicon. A cutoff of 600 eV with harder PAW files for the light elements moved 20 shifts by a mean 0.01 eV (0.7%). Like atoms' core levels in the perfect cells differ by up to 0.04 eV, and mostly by under 0.01, so a shift of under 0.1 eV means little. Searching 61 defects again, with three times the random moves, found a lower state at 7 of their 183 stable charges (4%).", "notes": ["For Be 1s, r²SCAN's initial-state shifts are rough, and so are its screening parts. The whole shifts aren't affected.", "In our test on one pair of gas molecules, the frozen core of this PAW file for B made the B 1s shift 7% larger than all-electron ΔSCF's in PySCF."], "lines": [{"line": "Be 1s", "atom": "Be1", "which": "the defect's own Be", "neighbours_in_r²SCAN": "4 N at 1.64 to 1.86 Å, 1 B at 1.89 Å and 3 Ga at 2.30 to 2.46 Å", "Bader_charge_in_r²SCAN_e": 1.69, "against": "the line of Be_Ga(-1) in the same crystal", "shift_eV": {"r²SCAN": 2.33, "HSE06": 2.38, "PBEsol": 2.27}, "agreement_between_methods": "The three methods agree on the sign. They span 0.11 eV, or 5% of their mean size.", "alignment_and_images_included_in_r²SCAN_eV": 1.02, "reference_sites_in_r²SCAN": [{"neighbours": "4 N at 1.82 to 1.83 Å", "Bader_charge_e": 1.71}]}, {"line": "B 1s", "atom": "B2", "which": "the defect's own B", "neighbours_in_r²SCAN": "3 N at 1.45 to 1.55 Å and 1 Be at 1.89 Å", "Bader_charge_in_r²SCAN_e": 2.15, "against": "the line of B_Ga(0) in the same crystal", "shift_eV": {"r²SCAN": 0.91, "HSE06": 1.01, "PBEsol": 0.82}, "agreement_between_methods": "The three methods agree on the sign. They span 0.19 eV, or 21% of their mean size.", "parts_in_r²SCAN_eV": {"initial_state": 0.91, "screening": 0.0}, "alignment_and_images_included_in_r²SCAN_eV": 0.69, "reference_sites_in_r²SCAN": [{"neighbours": "4 N at 1.66 to 1.68 Å", "Bader_charge_e": 2.17}]}, {"line": "N 1s", "atom": "N5", "which": "the N whose bonds the defect changes most, or one of several such, which is on or near a site of its own, 1.6 Å from the nearest part of the defect", "neighbours_in_r²SCAN": "1 B at 1.55 Å, 1 Be at 1.86 Å and 3 Ga at 2.07 to 2.22 Å", "Bader_charge_in_r²SCAN_e": -1.95, "against": "the line of N in the perfect crystal", "shift_eV": {"r²SCAN": 1.6, "HSE06": 1.64, "PBEsol": 1.52}, "agreement_between_methods": "The three methods agree on the sign. They span 0.12 eV, or 8% of their mean size.", "parts_in_r²SCAN_eV": {"initial_state": 1.62, "screening": -0.02}, "alignment_and_images_included_in_r²SCAN_eV": 0.63, "reference_sites_in_r²SCAN": [{"neighbours": "4 Ga at 1.95 Å", "Bader_charge_e": -1.61}]}], "structure_in_r²SCAN": {"shape": "One Be lies between the sites, with 4 N at 1.64 to 1.86 Å, 1 B at 1.89 Å and 3 Ga at 2.30 to 2.46 Å. One B lies 0.67 Å from a 4-fold site of Ga, with 3 N at 1.45 to 1.55 Å and 1 Be at 1.89 Å. Those two atoms are 1.89 Å apart.", "largest_force_eV_per_Å": 0.03, "triplet_above_the_closed_shell_at_this_structure_and_k_point_eV": 3.06, "nearest_and_most_shifted_atoms": {"columns": "atom, x, y and z (Å from the defect's middle), Bader charge (e), and initial-state shift (eV; B 1s, Be 1s, Ga 2p and N 1s) from its own site in the perfect crystal, or for one of the defect's own atoms from its reference", "rows": ["B2 0.002 -0.420 0.846 +2.15 +0.91", "N3 0.003 -0.030 2.246 -1.86 +1.13", "N4 1.271 -0.657 -0.017 -1.95 +1.62", "N5 -1.270 -0.656 -0.017 -1.95 +1.62", "N6 -0.001 1.982 -0.348 -1.81 +0.30", "N7 -0.003 0.192 -2.618 -1.81 +1.38", "Ga8 -0.004 2.213 -2.285 +1.60 +0.91", "Ga9 -1.621 -0.830 -2.203 +1.59 +1.48", "Ga10 1.615 -0.829 -2.207 +1.59 +1.47", "Ga11 1.567 -2.679 0.470 +1.61 +1.06", "Ga12 -1.563 -2.681 0.468 +1.61 +1.06", "Ga13 -1.624 -0.835 3.058 +1.62 +0.76", "Ga14 1.629 -0.836 3.060 +1.62 +0.75", "N15 -1.594 -2.657 2.397 -1.61 +0.65", "Ga16 0.002 1.920 2.965 +1.63 +0.92"]}, "references": {"B_Ga(0)": "One B lies on a 4-fold site of Ga, with 4 N at 1.66 to 1.68 Å.", "Be_Ga(-1)": "One Be lies on a 4-fold site of Ga, with 4 N at 1.82 to 1.83 Å."}, "primitive_cell_Å": ["3.1839 0.0000 0.0000", "-1.5920 2.7574 0.0000", "0.0000 0.0000 5.1846"], "supercell_matrix": [[3, -1, 1], [-2, -3, 2], [1, -2, -2]], "nearest_image_Å": 12.6}, "run_times": ["r²SCAN relaxation in VASP, with core levels and a triplet's single point, 3 runs (156 to 157 atoms): 773 to 1,068 s each on 16 vCPUs (AMD EPYC).", "r²SCAN relaxation of the perfect cell in VASP, with core levels (156 atoms): 701 s on 16 vCPUs (AMD EPYC).", "r²SCAN single point in VASP, and its Bader charges in critic2, 4 runs (156 to 157 atoms): 471 to 605 s each on 16 vCPUs (AMD EPYC).", "r²SCAN single points without a core hole and with each, in VASP, from a semilocal warm-up, 4 runs (156 to 157 atoms): 855 to 1,618 s each on 16 vCPUs (AMD EPYC, Intel Xeon).", "HSE06 single point without a core hole, in VASP, from a semilocal warm-up, 4 runs (156 to 157 atoms): 2,185 to 3,015 s each on 16 vCPUs (AMD EPYC, Intel Xeon).", "HSE06 single point with a core hole, in VASP, from a semilocal warm-up, 6 runs (156 to 157 atoms): 1,786 to 4,526 s each on 16 vCPUs (AMD EPYC, Intel Xeon).", "PBEsol single points without a core hole and with each, in VASP, from a semilocal warm-up, 4 runs (156 to 157 atoms): 486 to 912 s each on 16 vCPUs (AMD EPYC, Intel Xeon).", "PBEsol single point without a core hole, in VASP, from a semilocal warm-up (156 atoms): 181 s on 16 vCPUs (Intel Xeon)."]}